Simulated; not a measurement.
{"formula": "Cs6RaI8", "space_group": "R-3", "property": "relaxed structure and formation energy", "method": {"name": "r²SCAN+rVV10", "program": "our DFT code", "known_error": "On compounds with a large volume per atom in our tests, it missed measured formation enthalpies by 0.06 eV per atom and volumes by 1.7% on average."}, "notes": ["A learned potential took the relaxation's first steps, and DFT finished it. No distortion of lower symmetry was looked for, except any that an order of spins or orbitals brings, so the crystal may be unstable against one.", "The values with spin–orbit coupling rest on a further run, with no atom moved. All the others leave it out. In our tests on six compounds, our DFT code and VASP differed by 0.01 eV per atom on average in the coupling's effect on the formation energy.", "The hull is built from a list of measured and predicted phases of these elements, in the same method. Most of those were relaxed by a learned potential and then loosely by DFT, which in a few left the potential's cell as it was.", "A label such as I1 counts that element's sites, in the structure's order.", "The formation energy is relative to bcc Cs, bcc Ra and solid I₂.", "Our list of phases has no other structure of this formula, so none was compared.", "Nearly all the compounds of Ra from which the hull is built are copies of like elements' compounds, so a missing competing phase is likelier than usual.", "Radium has no stable isotope, so this crystal is radioactive.", "The gap of a halide in r²SCAN+rVV10 is typically 25 to 35% too narrow, by our tests.", "With spin–orbit coupling a gap in r²SCAN+rVV10 is usually too narrow, so it needn't be nearer the real one than the gap without."], "values": {"formation_energy_eV_per_atom": -1.803, "energy_above_hull_meV_per_atom": 52, "cohesive_energy_eV_per_atom": 3.0, "band_gap_eV": 4.23, "gap_is_direct": true, "least_direct_gap_eV": 4.23, "density_g_per_cm3": 4.15, "volume_Å3_per_atom": 54.4, "magnetic_order": "none", "formation_energy_with_spin_orbit_eV_per_atom": -1.789, "band_gap_with_spin_orbit_eV": 3.92, "least_direct_gap_with_spin_orbit_eV": 3.92, "dimensions_of_bonding": 3, "is_polar": false, "nearest_neighbours_Å": {"Ra–I": 3.5, "Cs–I": 3.82}, "neighbours": {"Cs": "7 I at 3.82 to 4.02 Å", "Ra": "6 I at 3.50 Å [RaI₆ octahedron]", "I1": "6 Cs (3 at 3.84 and 3 at 3.90 Å)", "I2": "1 Ra at 3.50 Å and 5 Cs at 3.82 to 4.02 Å"}, "lowest_mixture_of_other_formulas": [{"formula": "CsI", "space_group": "Pm-3m", "share_of_atoms": 0.8, "formation_energy_eV_per_atom": -1.802, "structure_is_from": "the Materials Project"}, {"formula": "RaI2", "space_group": "Pnma", "share_of_atoms": 0.2, "formation_energy_eV_per_atom": -2.064, "structure_is_by_analogy": true}], "energy_above_that_mixture_meV_per_atom": 52}, "structure": {"cell": {"a": 11.221, "c": 22.446}, "sites": [["Cs", "18f", 0.0127, 0.4024, 0.9215], ["Ra", "3a", 0, 0, 0], ["I", "6c", 0, 0, 0.3404], ["I", "18f", 0.0068, 0.262, 0.0869]], "relaxed_in": "r²SCAN+rVV10", "before_relaxation": {"source": "a guess, made by putting other elements into another crystal's structure, with its cell estimated from like compounds, by learned potentials and a fit to DFT's volumes", "space_group": "R-3", "cell": {"a": 11.323, "c": 22.806}, "sites": [["Cs", "18f", 0.0125, 0.4006, 0.9213], ["Ra", "3a", 0, 0, 0], ["I", "6c", 0, 0, 0.3389], ["I", "18f", 0.0077, 0.2633, 0.0868]]}}, "notes_on_the_results": {"notes": ["The relaxed crystal is itself among the listed phases, one built by analogy with a form of Cs₆BaI₈.", "No moments survive from a start with parallel spins.", "The band gap is direct, at Γ. The valence bands are as high at the zone-boundary point k = (0, 0, 1.5), to within 0.01 eV. Here k is in the reciprocal axes of the conventional cell."]}, "run_times": {"relaxation_and_ground_state": ["The learned potential PET-MAD, first guess at the structure, which DFT may not use (15 atoms): 12 s on 4 vCPUs (Intel Xeon).", "Our DFT code, r²SCAN+rVV10 single point, 2 runs (15 atoms): 2.1 min (16 k-points, spin-polarised) and 2.6 min (9 k-points) on 4 vCPUs (Intel Xeon).", "Our DFT code, r²SCAN+rVV10 relaxation, 2 runs (15 atoms): 54 s (4×4×4 k-mesh, 2 steps) and 1.9 min (16 k-points, 7 steps) on 16 vCPUs (Intel Xeon).", "Our DFT code, r²SCAN+rVV10 single point with band energies, 2 runs (15 atoms, 16 k-points): 28 s (bands at 13 k-points) and 42 s (bands at 40 k-points) on 16 vCPUs (Intel Xeon).", "Our DFT code, r²SCAN+rVV10+SOC single point with band energies, 2 runs (15 atoms, 9 k-points): 2.5 min (bands at 8 k-points) and 16 min (with a search for the band edges over many further k-points) on 16 vCPUs (Intel Xeon).", "Together these used 6.4 vCPU-hours."]}}